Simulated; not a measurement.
{"formula": "C10H14Cl2N4OZn", "space_group": "P-1", "property": "spin–orbit splittings at the band edges", "method": {"name": "r²SCAN with spin–orbit coupling", "program": "dft", "known_error": "In our tests on 11 semiconductors with no atom heavier than tellurium, r²SCAN's split-off energies were typically 5% under the measured ones (in Carrier and Wei, arXiv:cond-mat/0403409), while its gaps are usually too narrow, and its spin splittings have had only one test against measurement (Sakano et al., arXiv:1205.3005)."}, "notes": ["The bands, and so the gap, were made self-consistent with spin–orbit coupling, with no atom moved.", "The crystal has an inversion, which with time reversal keeps every level twofold, so no band's spins are split.", "Coordinates of k are in the reciprocal axes of the conventional cell.", "The remaining notes are on the crystal's structure and ground state.", "In a crystal of molecules, the gap in r²SCAN+rVV10 was typically 35 to 45% narrower than by G₀W₀ in our tests."], "values": {"r²SCAN_gap_without_the_coupling_eV": 3.83, "r²SCAN_gap_with_the_coupling_eV": 3.83, "valence_top_at": "near k = (0.33, 0, −0.5)", "conduction_bottom_at": "near k = (−0.42, 0.17, 0.42)", "valence_spin_splitting_meV": 0, "valence_spin_splitting_coefficient_α_eV_Å": 0, "conduction_spin_splitting_meV": 0, "conduction_spin_splitting_coefficient_α_eV_Å": 0}, "structure": {"cell": {"a": 7.185, "b": 8.597, "c": 11.893, "alpha": 106.88, "beta": 102.27, "gamma": 101.28}, "sites": [["Zn", "2i", 0.1394, 0.3258, 0.3978], ["C", "2i", 0.0394, 0.744, 0.0446], ["C", "2i", 0.0721, 0.7881, 0.1704], ["C", "2i", 0.1409, 0.852, 0.9967], ["C", "2i", 0.2046, 0.9426, 0.2493], ["C", "2i", 0.2364, 0.9889, 0.3828], ["C", "2i", 0.2749, 0.0045, 0.0753], ["C", "2i", 0.2856, 0.3321, 0.6348], ["C", "2i", 0.3059, 0.0512, 0.2012], ["C", "2i", 0.3337, 0.5285, 0.8358], ["C", "2i", 0.4342, 0.2655, 0.8149], ["O", "2i", 0.3003, 0.1786, 0.5713], ["N", "2i", 0.2233, 0.4272, 0.577], ["N", "2i", 0.2321, 0.8696, 0.433], ["N", "2i", 0.2641, 0.1498, 0.443], ["N", "2i", 0.3334, 0.3647, 0.7561], ["H", "2i", -0.0061, 0.7045, 0.2081], ["H", "2i", 0.0658, 0.3745, 0.0175], ["H", "2i", 0.1143, 0.8184, 0.8984], ["H", "2i", 0.2288, 0.5453, 0.6297], ["H", "2i", 0.2291, 0.7507, 0.383], ["H", "2i", 0.2015, 0.5639, 0.8005], ["H", "2i", 0.2391, 0.8938, 0.5228], ["H", "2i", 0.3333, 0.5197, 0.9253], ["H", "2i", 0.3557, 0.0874, 0.0379], ["H", "2i", 0.3689, 0.2489, 0.8871], ["H", "2i", 0.412, 0.1689, 0.2626], ["H", "2i", 0.4146, 0.1413, 0.75], ["H", "2i", 0.4075, 0.67, 0.1453], ["H", "2i", 0.4656, 0.6267, 0.8463], ["Cl", "2i", 0.1851, 0.8188, 0.6886], ["Cl", "2i", 0.234, 0.4751, 0.2862]], "relaxed_in": "r²SCAN+rVV10", "starting_structure": "a measured one from the Crystallography Open Database"}, "ground_state": {"method": "r²SCAN+rVV10", "program": "dft", "energy_above_hull_meV_per_atom": 216, "magnetic_order": "none"}, "notes_on_the_results": {"notes": ["Without the coupling, neither edge is a threefold level that lies clear of the other bands, so no split-off energy is given."]}, "run_times": {"this_property": ["r²SCAN single point, 2 runs (64 atoms): 12 s (18 k-points) and 37 s (72 k-points) on 16 vCPUs (Intel Xeon).", "r²SCAN single point with band energies, 2 runs (64 atoms, 18 k-points): 32 s (bands at 92 k-points) and 37 s (bands at 62 k-points) on 16 vCPUs.", "r²SCAN+SOC single point with band energies (64 atoms, 18 k-points, with a search for the band edges over many further k-points): 50 s on 16 vCPUs (Intel Xeon).", "Together these used 45 vCPU-minutes."]}}